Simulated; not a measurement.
{"formula": "SrClF", "space_group": "P4/nmm", "property": "relaxed structure and ground state", "method": {"name": "B3LYP", "program": "dft", "in_general": "The crystal is relaxed with density functional theory in a plane-wave PAW code, using B3LYP, a hybrid functional that was fitted to molecules, with a fifth of exact exchange, with spin. DFT starts from a learned potential's guess (PET-MAD or PET-OMat) where that lies near the starting structure, and from the starting structure too where the guess goes far. A few collinear magnetic orders are tried wherever a moment survives, and the relaxation keeps the starting symmetry unless such an order lowers it. All this is at 0 K, for perfectly ordered crystals, without zero-point energy, spin–orbit coupling, a Hubbard U or long-range dispersion forces. Here r²SCAN relaxes each crystal first and searches its magnetic orders. B3LYP then relaxes it again on a coarser k-mesh, and its energy is corrected to the usual mesh by the change that r²SCAN shows between the two. In HSE06, where we tested it, that leaves an error of about 2 meV per atom in an insulator, and up to 20 in a metal. Where both functionals give a crystal no moments and a gap of over 0.15 eV, and r²SCAN shows that the coarser mesh displaces its structure, that is corrected in the same way."}, "structure": {"origin_choice": 2, "cell": {"a": 4.181, "c": 7.092}, "sites": [["Sr", "2c", 0.25, 0.25, 0.1985], ["Cl", "2c", 0.25, 0.25, 0.6448], ["F", "2a", 0.75, 0.25, 0]], "relaxed_in": "B3LYP", "starting_structure": "a measured one from the Crystallography Open Database", "before_relaxation": {"space_group": "P4/nmm", "origin_choice": 2, "cell": {"a": 4.126, "c": 6.958}, "sites": [["Sr", "2c", 0.25, 0.25, 0.2015], ["Cl", "2c", 0.25, 0.25, 0.6429], ["F", "2a", 0.75, 0.25, 0]]}}, "values": {"volume_Å3_per_atom": 20.66, "density_g_per_cm3": 3.81, "formation_energy_eV_per_atom": -3.538, "band_gap_eV": 7.68, "least_direct_gap_eV": 7.68, "magnetic_order": "none"}, "measured": ["Measured at an unlisted temperature: a = 4.126 Å and c = 6.958 Å (Sauvage, Acta Crystallographica B, 1974; COD 9013892). The relaxed volume is 4.7% larger. In the measured cell, the relaxed fractional coordinates put every atom within 0.03 Å of its measured place."], "notes_on_the_results": {"notes": ["Relaxed SrClF: space group P4/nmm, 6 atoms in the primitive cell, 20.66 Å³ per atom, 3.81 g/cm³", "Neighbours: Sr has 4 F at 2.52 Å and 5 Cl at 3.16 Å. Cl has 5 Sr at 3.16 Å. F has 4 Sr at 2.52 Å.", "Formation energy: −3.538 eV per atom, from fcc Sr (space group Fm-3m), Cl₂ molecules and F₂ molecules.", "Magnetism: no moments.", "r²SCAN had relaxed the crystal to 19.78 Å³ per atom.", "Band gap (B3LYP): 7.68 eV, direct, at Γ. On this structure r²SCAN's gap is 6.55 eV, and direct."]}, "run_times": {"this_calculation": ["r²SCAN single point, 4 runs (6 atoms): from 3 s (32 k-points) to 7 s (384 k-points) on 4 vCPUs (Intel Xeon), summing to 20 s.", "r²SCAN relaxation (6 atoms, 72 k-points, 5 steps): 7 s on 4 vCPUs (Intel Xeon).", "B3LYP relaxation (6 atoms, 32 k-points, 6 steps): 10 s on 16 vCPUs (AMD EPYC).", "r²SCAN single point with band energies, 2 runs (6 atoms, 72 k-points): 3 s (bands at 3 k-points) and 5 s (bands at 66 k-points) on 4 vCPUs (Intel Xeon).", "B3LYP single point (6 atoms, 75 k-points): 6 s on 16 vCPUs (AMD EPYC).", "Together these used 6.6 vCPU-minutes."]}}